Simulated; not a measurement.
{"formula": "Rh5Ir6Zn", "space_group": "Immm", "property": "electric field gradients and quadrupole couplings", "method": {"name": "r²SCAN", "program": "dft", "known_error": "These runs use's own PAW data, which differ from the ground state's."}, "notes": ["The gradients are for atoms at rest. Vzz is the tensor's principal value of largest size. A coupling is the size of eQVzz/h, for the isotope's tabulated quadrupole moment Q (Stone, IAEA, INDC(NDS)-0833, 2021). A site's number counts its element's sites in the structure's order.", "Spin–orbit coupling is left out, which can move the gradients at and beside Ir. In our tests it moved some heavy elements' by next to nothing, and Bi's in Bi₂Se₃ by over half."], "caution": "Some of these results are doubtful; see the notes after them.", "values": {"sites": {"Rh1": {"Vzz_1e21_V_per_m2": 2.08, "asymmetry": 0.78}, "Rh2": {"Vzz_1e21_V_per_m2": 0.79, "asymmetry": 0.33}, "Rh3": {"Vzz_1e21_V_per_m2": -1.71, "asymmetry": 0.1}, "Ir1": {"Vzz_1e21_V_per_m2": -6.18, "asymmetry": 0.16, "Vzz_axis": "along c", "isotope": "191Ir", "quadrupole_coupling_size_MHz": 122, "highest_NQR_line_MHz": 61.2}, "Ir2": {"Vzz_1e21_V_per_m2": -3.77, "asymmetry": 0.84, "Vzz_axis": "along a", "isotope": "191Ir", "quadrupole_coupling_size_MHz": 74.3, "highest_NQR_line_MHz": 41.3}, "Zn": {"Vzz_1e21_V_per_m2": 0.28, "asymmetry": 0.05, "isotope": "67Zn", "quadrupole_coupling_size_MHz": 0.815, "highest_NQR_line_MHz": 0.244}}}, "structure": {"cell": {"a": 3.819, "b": 7.65, "c": 11.454}, "sites": [["Rh", "2a", 0, 0, 0], ["Rh", "4i", 0, 0, 0.3336], ["Rh", "4j", 0.5, 0, 0.168], ["Ir", "4h", 0, 0.2545, 0.5], ["Ir", "8l", 0, 0.2489, 0.1669], ["Zn", "2d", 0.5, 0, 0.5]], "relaxed_in": "r²SCAN", "starting_structure": "a calculated one from the Alexandria database"}, "ground_state": {"method": "r²SCAN", "program": "dft", "energy_above_hull_meV_per_atom": 67, "magnetic_order": "none"}, "notes_on_the_results": {"notes": ["By Löwdin's projections in the DFT code, Ir1's d orbitals hold 7.92 electrons, and dxy + dx²−y² − (dxz + dyz)/2 − dz² is +0.06, with z along the axis of Vzz; Ir2's d orbitals hold 7.90 electrons, and dxy + dx²−y² − (dxz + dyz)/2 − dz² is +0.04, with z along the axis of Vzz. These counts move charge from anions to cations, so they compare only between sites with like neighbours, and to about 0.03 electron. A positive imbalance makes Vzz more positive, but uneven p orbitals, which aren't counted, often outweigh it.", "The gradient at Ir1 and Ir2 is less sure than the known error says.", "At Rh1, Rh2, Rh3 and Zn, a coarser mesh of k-points may change the gradient by up to a quarter, or by 0.04 × 10²¹ V/m² where it is small.", "Where the asymmetry is near 1, Vzz's sign and axis say little."]}, "run_times": {"this_property": ["r²SCAN single point with electric field gradients (12 atoms, 1,152 k-points): 2.9 min on 4 vCPUs (Intel Xeon).", "r²SCAN single point with electric field gradients on a coarser k-mesh as a check (12 atoms, 540 k-points): 50 s on 4 vCPUs (Intel Xeon).", "r²SCAN single point (12 atoms, 540 k-points): 49 s on 4 vCPUs (Intel Xeon).", "Together these used 18 vCPU-minutes."]}}